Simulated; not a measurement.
{"formula": "BaGa2Te2S2", "space_group": "Cccm", "property": "Bader charges", "method": {"name": "r²SCAN+rVV10, with Bader's analysis of the density", "program": "our DFT code", "known_error": "In our tests on over 100 crystals, our DFT code's and VASP's mean charges of an element differed by 0.01 e in the median, and by about 0.3 e at most, in perchlorates, where our DFT code's match a calculation with all the electrons."}, "notes": ["A Bader charge is not an oxidation state: in a salt it's usually smaller, and in an alloy it also counts how the atoms share the space.", "Our own script averages the atoms' charges, and gives any maximum of the density on a bond between two like atoms of a non-metal or metalloid to those atoms.", "The values leave out spin–orbit coupling.", "The remaining notes are on the crystal's structure and ground state.", "The gap in r²SCAN+rVV10 is typically 20 to 30% too narrow, by our tests."], "values": {"mean_charges_e": {"Ba": 1.5, "Ga": 1.01, "Te": -0.73, "S": -1.04}, "mean_basin_volumes_Å3": {"Ba": 28.6, "Ga": 14.8, "Te": 42.4, "S": 34.0}}, "structure": {"cell": {"a": 6.458, "b": 11.699, "c": 11.446}, "sites": [["Ba", "4a", 0, 0, 0.25], ["Ga", "8l", 0.0193, 0.2616, 0], ["Te", "8k", 0.25, 0.25, 0.3288], ["S", "8l", 0.2288, 0.1003, 0]], "relaxed_in": "r²SCAN+rVV10", "starting_structure": "a calculated one, made by putting other elements into a structure from the Materials Project or the Crystallography Open Database and relaxing it with the learned potential PET-OMat"}, "ground_state": {"method": "r²SCAN+rVV10", "program": "our DFT code", "energy_above_hull_meV_per_atom": 49, "magnetic_order": "none"}, "notes_on_the_results": {"notes": ["The basins leave out 2% of the cell, where the density is under 0.001 electrons per bohr³."]}, "run_times": {"this_property": ["Our DFT code, r²SCAN+rVV10 single point with Bader charges (14 atoms, 108 k-points): 15 s on 16 vCPUs (AMD EPYC)."]}}